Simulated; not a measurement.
{"formula": "ZnAl2S4", "space_group": "I-4", "property": "refractive index and optical absorption", "method": {"name": "r²SCAN by independent particles, moved to HSE06's gap, without excitons, local fields, phonons or spin–orbit coupling", "program": "dft", "known_error": "In our tests on 54 crystals with direct gaps over 1.2 eV, it missed the refractive index measured below the gap by 3% on average, while Abbe numbers were about a quarter too high, and absorption near the edge was often only half the measured."}, "notes": ["The remaining notes are on the crystal's structure and ground state.", "The gap in r²SCAN is typically 20 to 30% too narrow, by our tests."], "structure": {"cell": {"a": 5.314, "c": 10.348}, "sites": [["Zn", "2a", 0, 0, 0], ["Al", "2b", 0, 0, 0.5], ["Al", "2c", 0, 0.5, 0.25], ["S", "8g", 0.2434, 0.2433, 0.6291]], "relaxed_in": "r²SCAN", "starting_structure": "a calculated one from the Open Quantum Materials Database"}, "values": {"refractive_index_at_long_wavelengths": 2.19, "electronic_permittivity": 4.78, "refractive_index_at_589_nm": 2.26, "refractive_index_at_589_nm_by_polarisation": {"across c": 2.26, "along c": 2.25}, "birefringence_at_long_wavelengths": 0.003, "birefringence_at_589_nm": 0.002, "abbe_number": 24, "onset_of_direct_absorption_at_1_per_μm_eV": 4.45, "onset_above_band_gap_eV": 0.16, "onset_of_direct_absorption_at_10_per_μm_eV": 5.08, "direct_absorption_at_589_nm_per_μm": 0, "efficiency_of_an_ideal_solar_cell_0.5_μm_thick_by_direct_absorption_percent": 0.0}, "ground_state": {"method": "r²SCAN", "program": "dft", "energy_above_hull_meV_per_atom": 0, "magnetic_order": "none"}, "notes_on_the_results": {"notes": ["Every transition is moved up by 0.59 eV, which makes the least direct gap 4.33 eV, as in HSE06. The band gap in HSE06 is 4.29 eV, and without phonons nothing is absorbed between the two.", "The transition across r²SCAN's least direct gap, at Γ, is forbidden or nearly so: its Kane energy 2|p|²/m is under 0.01 eV. The first transition at that point whose mean Kane energy is 1 eV or more lies 0.11 eV higher.", "The polarisations' onsets lie close together: their spread, from where one reaches 1 per μm to where all do, is 0.01 eV.", "Up to 11 eV, the mean ε₂, smoothed, has a peak of 11 at 7.4 eV.", "The onsets share the error of HSE06's gap. In our tests on crystals other than halides to which it gave 4 to 6 eV, HSE06 missed 14 measured band gaps by 0.4 eV on average, nearly always too narrow, and 28 edges of absorption by as much, either way."]}, "run_times": {"this_property": ["HSE06 single point with band energies (7 atoms, 32 k-points, bands at 4 k-points): 10 s on 16 vCPUs (AMD EPYC).", "r²SCAN single point with independent-particle optics, 2 runs (7 atoms, 128 k-points): 8 s (1 k-point for the optics, 16 empty bands) and 38 s (29 empty bands) on 4 vCPUs (AMD EPYC).", "Together these used 5.7 vCPU-minutes."]}}